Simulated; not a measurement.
{"formula": "BiTe2Br4", "space_group": "P-1", "property": "spin–orbit splittings at the band edges", "method": {"name": "r²SCAN with spin–orbit coupling", "program": "dft", "known_error": "In our tests on 11 semiconductors with no atom heavier than tellurium, r²SCAN's split-off energies were typically 5% under the measured ones (in Carrier and Wei, arXiv:cond-mat/0403409), while its gaps are usually too narrow, and its spin splittings have had only one test against measurement (Sakano et al., arXiv:1205.3005)."}, "notes": ["The bands, and so the gap, were made self-consistent with spin–orbit coupling, with no atom moved.", "The crystal has an inversion, which with time reversal keeps every level twofold, so no band's spins are split.", "Coordinates of k are in the reciprocal axes of the conventional cell."], "caution": "The crystal's structure or ground state is in some doubt; see the notes after the results.", "values": {"r²SCAN_gap_without_the_coupling_eV": 1.1, "r²SCAN_gap_with_the_coupling_eV": 1.09, "valence_top_at": "zone-boundary point k = (0, 0.5, −0.5)", "conduction_bottom_at": "zone-boundary point k = (0.5, 0, 0)", "valence_spin_splitting_meV": 0, "valence_spin_splitting_coefficient_α_eV_Å": 0, "conduction_spin_splitting_meV": 0, "conduction_spin_splitting_coefficient_α_eV_Å": 0}, "structure": {"cell": {"a": 7.179, "b": 7.677, "c": 9.169, "alpha": 93.23, "beta": 102.15, "gamma": 93.12}, "sites": [["Bi", "2i", 0.2156, 0.4068, 0.3854], ["Te", "2i", 0.2676, 0.8679, 0.0112], ["Te", "2i", 0.3878, 0.0459, 0.7999], ["Br", "2i", 0.0556, 0.0654, 0.3215], ["Br", "2i", 0.1337, 0.4452, 0.7052], ["Br", "2i", 0.2966, 0.4149, 0.113], ["Br", "2i", 0.4288, 0.7533, 0.4629]], "relaxed_in": "r²SCAN+rVV10", "starting_structure": "a calculated one from the Materials Project"}, "ground_state": {"method": "r²SCAN+rVV10", "program": "dft", "energy_above_hull_meV_per_atom": 18, "magnetic_order": "none"}, "notes_on_the_results": {"notes": ["Without the coupling, neither edge is a threefold level that lies clear of the other bands, so no split-off energy is given.", "The remaining notes are on the crystal's structure and ground state.", "Spin–orbit coupling narrows the gap in r²SCAN+rVV10 little, if at all. In our tests on such compounds of Pb, Bi or Po, that gap was typically 20 to 30% narrower than HSE06's, which may itself be too wide."]}, "run_times": {"this_property": ["r²SCAN single point (14 atoms, 24 k-points): 15 s on 4 vCPUs (AMD EPYC).", "r²SCAN single point (14 atoms, 80 k-points): 12 s on 16 vCPUs (AMD EPYC).", "r²SCAN single point with band energies, 2 runs (14 atoms, 24 k-points): 16 s (bands at 76 k-points) and 17 s (bands at 107 k-points) on 16 vCPUs (AMD EPYC).", "r²SCAN+SOC single point with band energies (14 atoms, 24 k-points, with a search for the band edges over many further k-points): 23 s on 16 vCPUs (AMD EPYC).", "Together these used 19 vCPU-minutes."]}}